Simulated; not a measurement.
{"formula": "Zr2Co2Sn", "space_group": "Cmmm", "property": "Mössbauer parameters", "of": {"nucleus": "119Sn"}, "method": {"name": "r²SCAN", "program": "dft", "known_error": "In our tests its isomer shifts missed 27 measured ones by 0.12 mm/s on average, and its splittings were typically a quarter off, and too large for tin(II)."}, "notes": ["The parameters are for atoms at rest. Velocities are for the γ ray of 23.87 keV. The splitting has the sign of eQVzz, for the excited level's tabulated quadrupole moment Q of −132 mb (Stone, IAEA, INDC(NDS)-0833, 2021).", "The hyperfine field rests on the calculated magnetic order, leaves out its orbital and dipolar parts, and isn't given as a value. At Sb in Pd₂MnSb it was 15% too large (Phys. Rev. C 13, OSTI 7362589).", "The isomer shift is against CaSnO₃ or SnO₂, from the density at the nucleus by a straight line that is fitted to the measured shifts of 27 sites. How well it ranks similar crystals hasn't been tested.", "Spin–orbit coupling is left out, which can move the gradients at and beside Sn. In our tests it moved some heavy elements' by next to nothing, and Bi's in Bi₂Se₃ by over half.", "The gradients are those of the magnetic state, whose order, uneven filling of the orbitals or slight distortion can give a site a gradient or an asymmetry that the structure's symmetry forbids.", "Where the asymmetry is near 1, the signs and Vzz's axis say little.", "The remaining notes are on the crystal's structure and ground state.", "r²SCAN puts the magnetic metals Cr, Fe and Co too low in energy beside many of their compounds, so one that has been made can seem unstable, most of all where that element is among its competing phases.", "A non-collinear magnetic order, of which none was calculated, may be lower.", "r²SCAN can give a metal moments that are too large, or that the real one lacks, and can choose the wrong order."], "caution": "The crystal's structure or ground state is in some doubt; see the notes after the results.", "values": {"sites": {"Sn": {"isomer_shift_mm_per_s": 1.7, "quadrupole_splitting_mm_per_s": -1.47, "Vzz_1e21_V_per_m2": 15.7, "asymmetry": 0.92, "Vzz_axis": "along c", "contact_hyperfine_field_T": null}}}, "structure": {"cell": {"a": 4.014, "b": 13.277, "c": 3.32}, "sites": [["Zr", "4i", 0, 0.1394, 0], ["Co", "4j", 0, 0.3011, 0.5], ["Sn", "2c", 0.5, 0, 0.5]], "relaxed_in": "r²SCAN", "starting_structure": "a calculated one from the Alexandria database"}, "ground_state": {"method": "r²SCAN", "program": "dft", "energy_above_hull_meV_per_atom": 48, "magnetic_order": "antiferromagnetic"}, "notes_on_the_results": {"notes": ["At Sn the calculation gives a contact hyperfine field of zero.", "By Löwdin's projections, Sn's valence shell holds 1.41 s and 3.15 p electrons, of which the p orbital along the axis of Vzz holds 0.92 electrons, and the two across it 1.11 each on average. These counts move charge from anions to cations, so they compare only between sites with like neighbours, and to about 0.03 electron. In our tests an imbalance of under 0.2 electron followed the gradient poorly. In a few test crystals an s electron was worth about +3.6 mm/s of shift, and a p electron −0.4.", "The remaining notes are on the crystal's structure and ground state.", "Another structure of this formula, one built by analogy in space group P4/mbm, lies 28 meV per atom below the crystal.", "In its magnetic order, a distortion strains the crystal by up to 0.6% and shifts atoms by up to 0.03 Å, which is averaged out in the structure that is given."]}, "run_times": {"this_property": ["r²SCAN single point with electric field gradients, 2 runs (10 atoms, spin-polarised): 67 s (1,040 k-points) and 2.1 min (2,160 k-points) on 16 vCPUs (AMD EPYC).", "r²SCAN single point (10 atoms, 480 k-points, spin-polarised): 39 s on 16 vCPUs (AMD EPYC).", "Together these used 62 vCPU-minutes."]}}